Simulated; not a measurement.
{"formula": "BaYb2CuO5", "space_group": "Pnma", "property": "the elastic constants, and the bulk, shear and Young's moduli, in a hybrid", "method": {"name": "small strains in a hybrid, starting from the crystal as relaxed in B3LYP", "program": "dft", "run_in": "B3LYP", "in_general": "The crystal is strained slightly along each independent direction, in the hybrid that relaxed it and its own magnetic order. Each cell's atoms are relaxed on a coarse k-mesh, and r²SCAN's change of stress on a fine one corrects for that, except in a magnetic or correlated insulator, or where a strain nearly closes r²SCAN's gap. The moduli are Hill's means at 0 K. The DFT code relaxes the crystal and each strained cell's atoms, and gives the stresses. Our own scripts combine them and fit the constants."}, "caution": "Some of these results are doubtful; see the notes after them.", "values": {"bulk_modulus_in_GPa": null, "shear_modulus_in_GPa": null, "Young's_modulus_in_GPa": null}, "structure": {"cell": {"a": 12.147, "b": 5.658, "c": 7.199}, "sites": [["Ba", "4c", 0.0963, 0.25, 0.0688], ["Yb", "4c", 0.2135, 0.25, 0.6138], ["Yb", "4c", 0.4271, 0.25, 0.8952], ["Cu", "4c", 0.3397, 0.25, 0.2813], ["O", "4c", 0.4007, 0.25, 0.586], ["O", "8d", 0.0696, 0.505, 0.6577], ["O", "8d", 0.229, 0.0033, 0.3564]], "relaxed_in": "B3LYP", "starting_structure": "a measured one from the Crystallography Open Database"}, "notes_on_the_results": {"notes": ["There are no reliable elastic constants in B3LYP. A strained cell lies 4.0 meV per atom higher than it would if its stress were linear in the strain, so the stresses give no reliable elastic constants. That can happen where a strain lets an open shell's orbitals or spins settle into another state, or where the crystal is near an instability.", "A linear fit to the stresses all the same gives, in GPa, C₁₁ = 229, C₁₂ = 67.5, C₁₃ = 92.1, C₂₂ = 306, C₂₃ = 61.1, C₃₃ = 174, C₄₄ = 54.1, C₅₅ = 93.9, C₆₆ = 46.8 (atoms relaxed under strains of about 1%, x along a and y in the plane of a and b). Hill's mean of those gives a bulk modulus of 126 GPa and a shear modulus of 67.5 GPa. These numbers may be far off, and don't count as results."]}, "run_times": {"this_calculation": ["B3LYP relaxation in a fixed cell for the elastic constants, 7 runs (36 atoms, 16 k-points, spin-polarised): from 40 min (4 steps) to 1.9 h (7 steps) on 32 vCPUs, summing to 11 h.", "B3LYP relaxation in a fixed cell for the elastic constants, with its SCF unconverged, 2 runs (36 atoms, 16 k-points, spin-polarised): 2.9 to 3.9 min each on 32 vCPUs.", "Together these used 340 vCPU-hours."]}}